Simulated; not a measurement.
{"formula": "TbMnO3", "space_group": "Pnma", "property": "the optical frequencies, with the atoms that move in each", "method": {"name": "lattice dynamics at Γ, starting from the crystal as relaxed in r²SCAN+U (U = 1.7 eV on Mn)", "program": "our DFT code", "run_in": "r²SCAN+U", "as_run": ["Our DFT code calculated the vibrations at Γ from displacements in r²SCAN+U, for the relaxed crystal, in its magnetic order."], "in_general": "The harmonic frequencies at the zone centre of the primitive cell are calculated in the ground state's own method and magnetic order, for a metal or an insulator. They leave out the longitudinal shift, anharmonicity and the rest of the zone, so they can't show that a crystal is stable. Against 15 or more crystals' measurements, r²SCAN's and HSE06's highest frequency was typically 2 or 3% off, more if soft. Our DFT code gives the force constants, or VASP the forces on displaced atoms, from which our own scripts take them. The scripts impose the crystal's symmetry and the acoustic sum rule, and find the modes.", "caveats": ["Our PAW files hold the 4f electrons of Tb in the core, as those of a trivalent ion, so its 4f moments and levels are left out unless a method treats that shell by name."]}, "notes": ["Our DFT code calculated the vibrations at Γ from displacements in r²SCAN+U, for the relaxed crystal, in its magnetic order."], "structure": {"cell": {"a": 5.845, "b": 7.403, "c": 5.287}, "sites": [["Tb", "4c", 0.0832, 0.25, 0.4818], ["Mn", "4a", 0, 0, 0], ["O", "4c", 0.4632, 0.25, 0.6119], ["O", "8d", 0.1741, 0.5534, 0.7029]], "relaxed_in": "r²SCAN+U (U = 1.7 eV on Mn)", "starting_structure": "a measured one from the Crystallography Open Database"}, "values": {"lowest_optical_vibration_at_Γ_in_cm⁻¹": 85, "highest_vibration_at_Γ_without_the_longitudinal_shift_in_cm⁻¹": 625}, "notes_on_the_results": {"notes": ["Optical vibrations at Γ in cm⁻¹, each with the element that has the largest share of its kinetic energy: 85 (85% Tb), 99 (78% Tb), 114 (97% Tb), 114 (98% Tb), 120 (76% Tb), 135 (97% Tb), 140 (95% Tb), 156 (93% Tb), 166 (39% Mn), 166 (98% Tb), 169 (55% Mn), 182 (74% Mn), 182 (36% Tb), 201 (80% Mn), 204 (55% Mn), 228 (72% Mn), 258 (48% O), 264 (67% Mn), 273 (97% O), 281 (64% Mn), 285 (45% Mn), 286 (95% O), 310 (54% O), 318 (98% O), 321 (99% O), 323 (68% O), 326 (98% O), 329 (94% O), 330 (88% O), 337 (56% O), 338 (99% O), 341 (97% O), 360 (52% O), 361 (99% O), 372 (74% O), 382 (98% O), 391 (86% O), 407 (74% Mn), 448 (100% O), 463 (100% O), 465 (99% O), 469 (86% O), 482 (100% O), 502 (96% O), 507 (100% O), 521 (67% O), 525 (98% O), 528 (100% O), 534 (76% O), 538 (70% O), 567 (76% O), 571 (77% O), 572 (87% O), 580 (89% O), 582 (100% O), 595 (100% O), 625 (98% O). In a polar crystal these are the transverse frequencies.", "Each element's frequency in cm⁻¹, if one of its atoms moved in every primitive cell, all in step, with the other atoms held, as a root mean square over sites and directions: Tb 149, Mn 317 and O 432. The root mean square of all the frequencies at Γ, with the three acoustic ones as zero, is 369 cm⁻¹."]}, "run_times": {"this_calculation": ["Our DFT code, r²SCAN+U finite-difference Γ-point phonons with their ground state (20 atoms, 160 k-points, spin-polarised): 7.6 min on 16 vCPUs (AMD EPYC)."]}}